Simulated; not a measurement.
{"formula": "InGaAs2", "space_group": "I-42d", "property": "thermal expansion", "method": {"name": "the quasi-harmonic approximation to first order (Grüneisen's relation), by finite displacements in r²SCAN+rVV10", "program": "Our DFT code for the forces and stresses, with our own scripts for the phonons and their sums", "known_error": "In our test of r²SCAN on 31 insulators without moments, mostly simple and all bonded in three dimensions, the mean coefficient near 300 K was typically 9% from the measured one, and nine in ten were within 20%, while the seven whose axes were compared, all uniaxial, were typically 1 × 10⁻⁶/K off along an axis and 4 at worst, which a crystal that expands more may exceed."}, "notes": ["The phonons are frozen waves at 3 special wavevectors, in supercells of up to 32 atoms, with the crystal pulled and pushed by up to 0.8%.", "The modes and the stiffness are kept as at 0 K, so above 300 K a real crystal's coefficient usually rises further than these do.", "The full quasi-harmonic approximation, which lets the crystal soften as it swells and here, as a simplification, takes each frequency as a straight line in the strain, tends to overshoot in insulators.", "The listed modes are at the volume of 0 K, and their Grüneisen parameters are for pressure from all sides. A single mode's is less sure than a group's, above all at a low frequency.", "Left out are defects, melting and other changes of phase, and any anharmonicity beyond the modes' shift with strain.", "A mean coefficient is over the directions, and at one temperature unless a range is named. The bulk moduli are Reuss's bound. Those at 0 and 300 K are the static lattice's at those temperatures' volumes, so they have only the softening that comes from swelling. The modes are grouped by frequency, and their Grüneisen parameters are weighted by heat capacity. Those, the thermal pressures and any compliances are at the volume of 0 K with zero-point motion, and the mean coefficient is the thermal pressure over three times the modulus there.", "Wavevectors q are in the reciprocal axes of the conventional cell.", "The remaining notes are on the crystal's structure and ground state.", "Only estimates put some other structures of this formula higher, so one may still be lower. They rest partly on a stored DFT result in VASP's r²SCAN+rVV10, shifted by a fit to the scale of our DFT code's r²SCAN+rVV10, and partly on a structure that a learned potential relaxed, and DFT didn't."], "caution": "The crystal's structure or ground state is in some doubt; see the notes after the results.", "values": {"mean_linear_expansion_at_300_K_1e-6_per_K": 5.8, "expansion_by_axis_at_300_K_1e-6_per_K": {"a": 6.1, "b": 6.1, "c": 5.3}, "thermal_pressure_by_axis_at_300_K_MPa_per_K": {"a": 1.2, "b": 1.2, "c": 1.1}, "compliances_at_0_K_per_TPa": {"S11 + S12": 10.2, "S13": -5.21, "S33": 15.7}, "mean_linear_expansion_by_temperature_1e-6_per_K": {"100 K": 2.7, "200 K": 5.1, "300 K": 5.8, "400 K": 6.1, "500 K": 6.2, "700 K": 6.4, "1000 K": 6.4, "1300 K": 6.4}, "mean_linear_expansion_from_300_to_1000_K_1e-6_per_K": 6.3, "fully_quasi_harmonic_expansion_at_300_K_1e-6_per_K": 6.0, "mean_gruneisen_parameter_at_300_K": 0.75, "mean_frequency_by_third_of_the_modes_cm-1": {"lowest": 68, "middle": 180, "highest": 243}, "gruneisen_parameter_by_third_of_the_modes": {"lowest": -0.3, "middle": 1.2, "highest": 1.5}, "part_of_mean_expansion_by_third_of_the_modes_1e-6_per_K": {"lowest": -0.9, "middle": 3.0, "highest": 3.7}, "thermal_pressure_at_300_K_MPa_per_K": 1.2, "zero_point_swelling_percent_of_volume": 0.33, "volume_at_300_K_Å3_per_atom": 25.3, "density_at_300_K_g_per_cm3": 5.49, "static_bulk_modulus_GPa": 67, "bulk_modulus_at_0_K_GPa": 66, "bulk_modulus_at_300_K_GPa": 65, "heat_capacity_at_constant_pressure_at_300_K_J_per_K_mol_atoms": 23.6, "specific_heat_at_300_K_J_per_g_K": 0.282, "calculated_wavevectors": [{"at": "q = (1/4, 0, 1/4)", "percent_of_zone": 25.0, "modes_as_cm-1_and_gruneisen_parameter": [[35, 0.0], [43, 0.2], [64, -0.3], [68, 0.4], [70, -0.5], [77, -0.4], [78, -0.1], [92, -0.1], [96, 0.0], [158, 1.1], [170, 1.11], [178, 1.15], [197, 1.33], [202, 1.33], [211, 1.38], [217, 1.32], [220, 1.44], [224, 1.28], [241, 1.6], [242, 1.52], [248, 1.51], [250, 1.67], [257, 1.54], [265, 1.32]]}, {"at": "q = (1/4, 0, 3/4)", "percent_of_zone": 25.0, "modes_as_cm-1_and_gruneisen_parameter": [[48, -0.3], [59, -0.3], [62, -0.7], [66, -0.8], [67, -0.2], [73, -0.6], [80, -0.3], [85, -0.2], [106, 1.1], [143, 1.1], [164, 1.2], [185, 1.13], [196, 1.33], [212, 1.36], [218, 1.33], [220, 1.37], [223, 1.37], [224, 1.34], [240, 1.52], [244, 1.37], [247, 1.64], [251, 1.6], [253, 1.51], [261, 1.42]]}, {"at": "q = (1/2, 1/4, 1/4)", "percent_of_zone": 50.0, "modes_as_cm-1_and_gruneisen_parameter": [[53, -0.9], [56, -0.6], [60, -0.6], [64, -0.2], [70, -0.1], [72, -0.4], [80, 0.0], [93, 0.0], [127, 1.1], [151, 1.0], [162, 0.9], [167, 1.0], [199, 1.37], [209, 1.41], [215, 1.38], [219, 1.36], [222, 1.36], [223, 1.38], [241, 1.58], [244, 1.54], [246, 1.4], [251, 1.51], [256, 1.62], [258, 1.5]]}]}, "structure": {"cell": {"a": 5.875, "c": 11.654}, "sites": [["In", "4a", 0, 0, 0], ["Ga", "4b", 0, 0, 0.5], ["As", "8d", 0.2757, 0.25, 0.125]], "relaxed_in": "r²SCAN+rVV10", "starting_structure": "a calculated one from the Alexandria database"}, "ground_state": {"method": "r²SCAN+rVV10", "program": "our DFT code", "energy_above_hull_meV_per_atom": 8, "magnetic_order": "none"}, "notes_on_the_results": {"notes": ["As a check, another set that samples the zone more coarsely (3 special wavevectors, in supercells of up to 32 atoms) gives a mean coefficient of 5.7 × 10⁻⁶/K and a mean Grüneisen parameter of 0.73, both at 300 K. Along an axis the two sets' coefficients differ by up to 0.8 × 10⁻⁶/K. Both sets were chosen by the learned potentials PET-OMAD and PET-MAD, which give 6.2 and 6.3 × 10⁻⁶/K for the mean coefficient at 300 K, on structures that the potentials relaxed and DFT didn't.", "In the coarser set of wavevectors, the Grüneisen parameters of the groups of modes differ by up to 0.04, and their mean frequencies by up to 1%.", "Modes with a negative Grüneisen parameter cancel 13% of what the rest adds to the mean coefficient. In the coarser set that share is 17%.", "In DFT the crystal has no imaginary mode at the wavevectors that were calculated for these numbers, near the volume that zero-point motion gives it. It is stable throughout the zone in the learned potentials PET-OMAD, PET-MAD and PET-OMat, on structures that the potentials relaxed and DFT didn't.", "A separate calculation of its harmonic spectrum, by frozen waves, found no imaginary mode at its own wavevectors.", "The remaining notes are on the crystal's structure and ground state.", "At its size, the gap in r²SCAN+rVV10 is typically 20 to 40% too narrow, by our tests, and can be under half the real one."]}, "run_times": {"this_property": ["The learned potential PET-OMAD, relaxation, and quasi-harmonic phonons in supercells (8-atom unit cell): 1.8 min on 4 vCPUs (AMD EPYC).", "The learned potential PET-MAD, relaxation, and quasi-harmonic phonons in supercells (8-atom unit cell): 2.6 min on 4 vCPUs (AMD EPYC).", "The learned potential PET-OMat, relaxation, and quasi-harmonic phonons in supercells (8-atom unit cell): 1.7 min on 4 vCPUs (AMD EPYC).", "Our DFT code, r²SCAN+rVV10 single point, 12 runs (8 atoms, 245 k-points): 8 to 19 s each on 4 vCPUs (AMD EPYC), summing to 2.8 min.", "Our DFT code, r²SCAN+rVV10 single point, 252 runs (32 atoms): from 34 s (64 k-points) to 3.6 min (72 k-points) on 16 vCPUs, summing to 4.9 h.", "Together these used 79 vCPU-hours."]}}